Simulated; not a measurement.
{"formula": "Ba2Cu2S3", "space_group": "C2/m", "property": "relaxed structure and formation energy", "method": {"name": "r²SCAN+rVV10", "program": "dft", "known_error": "On compounds with a large volume per atom in our tests, it missed measured formation enthalpies by 0.06 eV per atom and volumes by 1.7% on average. Its competing phases and elements may have used any of our builds. Put on one zero, their energies agreed within 0.13 meV per atom in nine of ten, but about one magnetic run in fifty ended in another state."}, "notes": ["A learned potential took the relaxation's first steps, and DFT finished it. No distortion of lower symmetry was looked for, except any that an order of spins or orbitals brings, so the crystal may be unstable against one.", "The hull is built from a list of measured and predicted phases of these elements, in the same method. Most of those were relaxed by a learned potential and then loosely by DFT, which in a few left the potential's cell as it was.", "In our tests the cohesive energies of 22 transition metals missed by 0.4 eV per atom on average, and a compound carries its elements' errors in proportion.", "A label such as S1 counts that element's sites, in the structure's order.", "The formation energy is relative to bcc Ba, fcc Cu and orthorhombic S₈.", "Our list of phases has no other structure of this formula, so none was compared.", "r²SCAN+rVV10 puts Cu's and Ag's filled d levels too high, so such a compound's gap is typically 0.6 to 1.1 eV too narrow, and can close."], "caution": "Some of these results are doubtful; see the notes after them.", "structure": {"cell": {"a": 13.72, "b": 4.12, "c": 6.376, "beta": 99.47}, "sites": [["Ba", "4i", 0.3552, 0, 0.7706], ["Cu", "4i", 0.1124, 0, 0.7707], ["S", "2a", 0, 0, 0], ["S", "4i", 0.3255, 0, 0.2758]], "relaxed_in": "r²SCAN+rVV10", "before_relaxation": {"source": "a calculated one from the Alexandria database", "space_group": "C2/m", "cell": {"a": 13.976, "b": 4.158, "c": 6.456, "beta": 99.49}, "sites": [["Ba", "4i", 0.3545, 0, 0.7731], ["Cu", "4i", 0.1137, 0, 0.7749], ["S", "2a", 0, 0, 0], ["S", "4i", 0.3249, 0, 0.2768]]}}, "values": {"formation_energy_eV_per_atom": -1.433, "energy_above_hull_meV_per_atom": 83, "cohesive_energy_eV_per_atom": 4.57, "band_gap_eV": 0.65, "gap_is_direct": false, "least_direct_gap_eV": 1.2, "density_g_per_cm3": 4.65, "volume_Å3_per_atom": 25.39, "magnetic_order": "none", "dimensions_of_bonding": 3, "is_polar": false, "nearest_neighbours_Å": {"Cu–S": 2.27, "Ba–S": 3.06}, "neighbours": {"Ba": "6 S at 3.06 to 3.31 Å [BaS₆ octahedron, angles 73 to 117°]", "Cu": "3 S (2 at 2.27 and 1 at 2.29 Å) [CuS₃, with angles of 113 and 131°]", "S1": "2 Cu at 2.29 Å (180° apart) and 4 Ba at 3.06 Å", "S2": "2 Cu at 2.27 Å (131° apart) and 4 Ba (1 at 3.11, 2 at 3.20 and 1 at 3.31 Å)"}, "shortest_distances_of_other_pairs_Å": {"Ba–Cu": 3.33}, "lowest_mixture_of_other_formulas": [{"formula": "BaCu2S2", "space_group": "Pnma", "share_of_atoms": 0.714, "formation_energy_eV_per_atom": -1.144, "structure_is_from": "the Materials Project"}, {"formula": "BaS", "space_group": "Fm-3m", "share_of_atoms": 0.286, "formation_energy_eV_per_atom": -2.448, "structure_is_from": "the Materials Project"}], "energy_above_that_mixture_meV_per_atom": 83}, "notes_on_the_results": {"notes": ["With a gap as narrow as this crystal's, r²SCAN+rVV10 can put the wrong valley lowest, as it does in Ge.", "Through its 6 S, Ba shares edges with 7 Ba and 3 Cu, and corners with 4 Ba (Ba–S–Ba 166 to 180°) and 6 Cu. Through its 3 S, Cu shares edges with 3 Ba, and corners with 6 Ba and 3 Cu (Cu–S–Cu 131 to 180°).", "The relaxed crystal is itself among the listed phases, one from Alexandria.", "No moments survive from a start with parallel spins.", "The band gap is indirect, from the zone-boundary point k = (0, 0, 0.5) to a point near k = (1, 0.39, 0). The least direct gap lies at Γ. Here k is in the reciprocal axes of the conventional cell."]}, "run_times": {"relaxation_and_ground_state": ["The learned potential PET-MAD, first guess at the structure, which DFT may not use (7 atoms): 12 s on 4 vCPUs (AMD EPYC).", "r²SCAN+rVV10 single point, 3 runs (7 atoms): from 13 s (225 k-points) to 22 s (288 k-points) on 4 vCPUs (AMD EPYC), summing to 49 s.", "r²SCAN+rVV10 relaxation (7 atoms, 120 k-points, 6 steps): 8 s on 16 vCPUs (AMD EPYC).", "r²SCAN+rVV10 single point with band energies (7 atoms, 128 k-points, bands at 227 k-points): 10 s on 16 vCPUs (AMD EPYC).", "r²SCAN+rVV10 single point with band energies, 2 runs (7 atoms, 128 k-points): 10 s (bands at 30 k-points) and 13 s (bands at 15 k-points) on 4 vCPUs (AMD EPYC).", "Together these used 10 vCPU-minutes."]}}